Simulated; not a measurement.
{"formula": "Er2Ge2O7", "space_group": "P4_12_12", "property": "point defect", "of": {"defect": "Sm on Er's site"}, "method": {"name": "r²SCAN supercell at one k-point, searched from several starting structures in PBEsol, corrected for its size, and set against HSE06's band edges, with the 4f electrons of Sm held in the core, as many as Sm³⁺ has", "program": "VASP 6.6.1, with our DFT code for the band edges and the permittivity, and pydefect 0.10.1 for the correction", "known_error": "This sort of defect wasn't checked systematically, but donors' levels deeper than 0.1 eV were 0.4 eV from measured ones on average, and anion vacancies' 0.6 eV; any level at which the 4f shell of Sm gains or loses an electron is missing, and so is any charge that needs one; formation energies were 0.5 eV off for Schottky and Frenkel pairs, nearly all in halides, and a like calculation of neutral oxygen vacancies was 0.8 eV off."}, "notes": ["Charges from +2 to −2 were calculated, in a supercell of 88 atoms whose images lie 9.6 Å apart. There, at one mean-value k-point, away from Γ, VASP relaxed 17 defect structures with PBEsol, and then, with r²SCAN, the best at each charge that the defect held. A relaxation stops, often at its first step in the second functional, once it is predicted to gain under 4 meV more in the first or 8 meV in the second, and that gain is counted. One that runs out of steps may have up to 50 meV left. The size correction (after Kumagai and Oba) uses a static permittivity of 10.1 to 11.7 by axis.", "Aligned by the mean electrostatic potential, HSE06's valence-band top lies 0.79 eV below r²SCAN's, and its conduction-band bottom 0.34 eV above r²SCAN's, whose gap is 4.65 eV with the supercell's settings. The 4f electrons of Er are held in the core, so any band edge, level or trapping that they would bring is left out. Unless it is said below, a deep level stays put while those edges move, so its depth changes by that edge's shift.", "The 4f electrons of Sm are held in the core, so any band edge, level or trapping that they would bring is left out.", "O₂ is taken as no richer than at 1000 K and 1 bar, and all else is at 0 K.", "An electron that might trap itself beside it wasn't sought. Only the nearest neighbours are listed, so longer bonds may be left out. HSE06 often makes so wide a gap too narrow, by a few tenths of an eV or, in the widest, by over 2 eV, so levels may lie further from one edge or both than is given, and one just inside the true gap may be missed. The edges' error also passes into the formation energies of charged states, and of those with a shallow or localised carrier.", "The remaining notes are on the crystal's structure and ground state.", "A real form can lie above another if it is made at high pressure or temperature. DFT can also misrank two forms, as r²SCAN puts rutile above anatase, and hcp Co above bcc.", "Er is calculated as trivalent, with its 4f electrons held in the core, so their moment and levels are left out. Its PAW file is pslibrary's, regenerated with an added f projector that was set by agreement with VASP.", "The gap in r²SCAN is usually too narrow, but the 4f levels that are left out, above all Pr's and Tb's, can really lie inside a wide gap, and make the real one narrower still."], "caution": "Some of these results are doubtful; see the notes after them.", "values": {"host_band_gap_eV": 5.77, "stable_charges": [0], "transition_levels": [], "formation_energy_with_fermi_level_at_valence_band_top_eV": {"0": 0.12}, "formation_energy_with_fermi_level_in_mid_gap_eV": 0.12, "growth_for_these_energies": {"favours_the_defect": "most", "chemical_potentials_from_elements_at_0_K_eV": {"Sm": -7.86, "Er": -8.33}, "in_equilibrium_with": ["solid Sm₂Ge₂O₇ from the Materials Project"]}}, "structure": {"cell": {"a": 6.754, "c": 12.304}, "sites": [["Er", "8b", 0.1265, 0.3546, 0.1145], ["Ge", "8b", 0.1005, 0.151, 0.6315], ["O", "4a", 0.8041, 0.8041, 0], ["O", "8b", 0.0342, 0.0778, 0.872], ["O", "8b", 0.0645, 0.6623, 0.179], ["O", "8b", 0.1432, 0.3192, 0.2942]], "relaxed_in": "r²SCAN", "starting_structure": "a measured one from the Crystallography Open Database"}, "ground_state": {"method": "r²SCAN", "program": "our DFT code", "energy_above_hull_meV_per_atom": 16, "magnetic_order_without_4f_moments": "none"}, "notes_on_the_results": {"notes": ["At a charge of 0, it has 7 O at 2.24 to 2.56 Å, where Er had 7 O at 2.20 to 2.52 Å. At a charge of +1 the defect has the localised hole. 76% of its orbital is on one O. The O's bond to Ge, of 1.75 Å, lengthens by 0.07 Å, its bond to Er, of 2.18 Å, lengthens by 0.14 Å, and its bond to Sm, of 2.40 Å, lengthens by 0.25 Å. The O moves 0.19 Å relative to those neighbours.", "At a charge of +2 it or the atoms near it can rearrange, but the best such structure that was found misses being stable by 0.35 eV where it comes nearest: it has 7 O at 2.26 to 2.51 Å, where Er had 7 O at 2.20 to 2.52 Å, and lies 0.3 Å off the site, and one O atom has moved 1.0 Å off its site, and two O have formed a bond of 1.52 Å.", "The following capture's numbers are only for information, and aren't settled, since the energy of one of its two charges isn't. At a charge of +1 the defect can capture an electron from the conduction-band bottom, which frees 4.87 eV. The atoms then move, by 3.0 amu^½ Å in mass-weighted distance, and give 1.23 eV to phonons, so the emission peaks at 3.64 eV. Of that relaxation, 0.34 eV is the correction for the cell's size, mostly for the ions' polarisation beyond it. The motion and its forces are only those within the cell. By the forces that set off that motion, the phonons' mean energy is 53 meV, and so the Huang–Rhys factor is 23. That makes the band 0.60 eV wide at half its height in the cold, and 0.69 eV at 300 K. The two states' parabolas cross 2.7 eV up, which is the classical barrier to capture without light. Any error in HSE06's gap passes into these energies.", "A hole traps itself beside it by 0.90 eV, and in the perfect crystal by 0.91 eV, so the defect hardly binds it, and the energy and levels at a charge of +1 aren't counted.", "These numbers aren't settled, and are only for information. With the Fermi level at the valence-band top, the formation energy came out at −0.44 eV at a charge of +2 and −0.79 eV at +1. A localised carrier's energy is from an orbital of the distorted cell without it, and moves with its band edge from r²SCAN to HSE06. Counted from the valence-band top, the runs put the level (+1/0) at 0.90 eV.", "The remaining notes are on the crystal's structure and ground state.", "The crystal lies 16 meV per atom above another structure of this formula, one built by analogy with a form of Ho₂Ge₂O₇, in space group Fd-3m."]}, "run_times": {"this_property": ["Our DFT code, r²SCAN single point (44 atoms, 16 k-points): 27 s on 4 vCPUs (Intel Xeon).", "Our DFT code, HSE06 single point (44 atoms, 8 k-points): 1.7 min on 16 vCPUs (Intel Xeon).", "Our DFT code, r²SCAN single point with band energies (44 atoms, 75 k-points, bands at 4 k-points): 20 s on 16 vCPUs (Intel Xeon).", "Our DFT code, r²SCAN DFPT Γ-point phonons, permittivity and Born charges with their ground state (44 atoms, 16 k-points, 72-point k-mesh for the field's response in a reduced basis): 38 min on 16 vCPUs (Intel Xeon).", "pydefect, finite-size charge corrections, 21 runs: 2 to 6 s each on 4 vCPUs (AMD EPYC), summing to 60 s.", "Its runs, timed or not, include those on the perfect crystal, and any on an element, but not those behind its hull of competing phases."]}}